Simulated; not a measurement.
{"formula": "KTl2Zn2F7", "space_group": "I4/mmm", "property": "effective masses", "method": {"name": "r²SCAN without spin–orbit coupling or phonons, as the bare bands' conductivity masses, averaged over each edge's carriers at 300 K", "program": "The DFT code and BoltzTraP2 26.3.1", "known_error": "Without spin–orbit coupling, masses in compounds of Tl, Pb, Bi, Po or At can be far off, and in our tests on two lead chalcogenides were about four times the measured ones or more."}, "notes": ["A carrier's mass is the harmonic mean over directions.", "The distance to the next band is the least at one k-point, among the states within 0.1 eV of the edge.", "Spin–orbit coupling on its heavy atoms can change the masses markedly.", "Coordinates of k are in the reciprocal axes of the conventional cell.", "The remaining notes are on the crystal's structure and ground state.", "Without spin–orbit coupling, the gap in r²SCAN of a halide of Tl or Pb is typically about 10% too narrow.", "With spin–orbit coupling a gap in r²SCAN is usually too narrow, so it needn't be nearer the real one than the gap without."], "values": {"electron_mass_mₑ": 0.75, "electron_masses_by_direction_mₑ": {"in the ab plane": 0.5, "along c": 31}, "electron_density_of_states_mass_mₑ": 3.2, "effective_density_of_conduction_states_at_300_K_per_cm3": 1.4e+20, "conduction_bottom_at": "near k = (0.46, 0, 0.98)", "distance_to_the_next_conduction_band_eV": 0.0, "hole_mass_mₑ": 2.0, "hole_masses_by_direction_mₑ": {"in the ab plane": 1.3, "along c": 41}, "hole_density_of_states_mass_mₑ": 4.9, "effective_density_of_valence_states_at_300_K_per_cm3": 2.7e+20, "valence_top_at": "near k = (0.49, 0, 0.04)", "distance_to_the_next_valence_band_eV": 0.0}, "structure": {"cell": {"a": 4.077, "c": 22.045}, "sites": [["K", "2a", 0, 0, 0], ["Tl", "4e", 0, 0, 0.1849], ["Zn", "4e", 0, 0, 0.4082], ["F", "2b", 0, 0, 0.5], ["F", "4e", 0, 0, 0.3178], ["F", "8g", 0, 0.5, 0.0901]], "relaxed_in": "r²SCAN", "starting_structure": "a calculated one, made by putting other elements into a structure from the Materials Project or the Crystallography Open Database and relaxing it with the learned potential PET-OMat"}, "ground_state": {"method": "r²SCAN", "program": "dft", "energy_above_hull_meV_per_atom": 0, "magnetic_order": "none"}, "run_times": {"this_property": ["r²SCAN single point with band energies, 2 runs (12 atoms, 49 k-points): 6 s (bands at 1 k-point) and 12 s (bands at 40 k-points) on 4 vCPUs (Intel Xeon).", "r²SCAN single point with band energies, 5 runs (12 atoms, 49 k-points): from 5 s (bands at 255 k-points) to 10 s (bands at 320 k-points) on 16 vCPUs, summing to 40 s.", "BoltzTraP2, band interpolation and Boltzmann transport (12 atoms, 5 bands, 683 irreducible k-points): 22 s on 4 vCPUs (AMD EPYC).", "Together these used 13 vCPU-minutes."]}}